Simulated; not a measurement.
{"material": "amorphous Si₆₃N₃₇ at 2.482 g/cm³", "nominal_atomic_percent": {"N": 37.0, "Si": 63.0}, "how_its_cells_were_made": "Learned potentials (NEPs) cooled 6 melts of about 100 atoms (starting temperature 3300 to 3900 K) at 5.8 to 25 K/ps, at the stated density. Of several coolings of each, the amorphous one of lowest energy was annealed by the learned potential PET-MAD. The amorphous ones were 6 from NEP89. VASP, in r²SCAN+rVV10 without spin, then relaxed each glass's atoms at 0 K. Springs hindered gas molecules from forming while it was hot. The density is an input. So fast a quench leaves far more dangling bonds than a real film has, and the composition may really crystallise or unmix.", "cell": "Number 5 of 6. One cell's values scatter about the glass's.", "atoms_in_the_cell": {"N": 36, "Si": 62}, "structure": {"method": "A learned potential's quench, last relaxed in r²SCAN+rVV10 by our DFT code.", "cubic_cell_side_angstrom": 11.453, "positions_angstrom": {"N": [[0.0, 0.66, 9.8], [8.16, 8.72, 3.82], [9.59, 11.06, 5.37], [6.99, 0.2, 6.16], [8.27, 11.31, 0.79], [2.02, 9.01, 10.89], [4.08, 2.02, 11.37], [4.48, 7.69, 0.06], [3.06, 1.42, 2.55], [4.4, 3.73, 5.95], [8.77, 8.55, 1.1], [5.73, 0.86, 1.55], [1.8, 1.66, 7.9], [7.39, 11.25, 3.51], [0.89, 3.08, 3.37], [6.8, 8.96, 10.51], [4.17, 5.07, 1.29], [11.22, 1.91, 6.2], [2.53, 1.88, 5.29], [1.99, 6.26, 0.2], [5.27, 1.49, 4.36], [4.47, 10.55, 11.17], [11.27, 1.44, 1.4], [1.97, 0.27, 0.24], [0.42, 10.77, 7.05], [7.15, 2.32, 8.53], [2.62, 11.11, 9.07], [10.99, 10.22, 0.29], [3.19, 4.33, 10.06], [6.25, 9.51, 1.67], [4.44, 0.97, 7.05], [9.97, 10.61, 2.75], [0.52, 0.44, 4.04], [6.52, 6.82, 1.98], [1.87, 3.26, 0.76], [2.85, 6.99, 9.05]], "Si": [[0.67, 6.82, 1.26], [5.2, 0.72, 11.33], [8.8, 10.36, 3.96], [6.08, 3.66, 8.84], [6.62, 4.96, 10.73], [1.05, 0.24, 8.46], [8.13, 3.4, 0.12], [1.46, 4.52, 4.22], [8.63, 7.74, 5.23], [10.16, 4.12, 10.46], [0.41, 3.13, 1.69], [1.81, 1.61, 3.78], [6.7, 8.33, 8.83], [5.02, 8.93, 7.38], [3.08, 6.81, 5.37], [5.73, 11.29, 7.3], [2.68, 1.72, 0.86], [0.28, 8.74, 11.2], [9.87, 3.07, 6.01], [1.13, 6.82, 3.76], [8.94, 2.38, 3.94], [2.88, 7.49, 10.74], [6.94, 1.02, 4.62], [3.7, 4.64, 4.59], [6.65, 0.81, 9.38], [5.44, 9.18, 0.14], [2.8, 10.56, 10.7], [4.91, 4.87, 7.21], [4.1, 2.84, 9.82], [7.86, 6.38, 9.46], [0.28, 0.33, 0.07], [6.91, 5.42, 3.06], [11.22, 0.24, 5.64], [0.51, 8.96, 7.21], [4.92, 4.18, 2.64], [3.35, 1.15, 8.41], [2.78, 8.03, 7.58], [5.39, 6.99, 5.97], [10.01, 5.84, 8.8], [6.89, 11.12, 1.9], [10.96, 7.45, 5.45], [10.65, 5.32, 6.62], [7.35, 5.8, 5.34], [10.17, 1.84, 9.74], [8.78, 2.02, 7.85], [10.63, 0.77, 2.94], [8.3, 8.19, 10.92], [8.57, 8.98, 7.55], [2.77, 4.69, 0.27], [5.32, 6.29, 0.75], [4.78, 1.81, 2.71], [8.66, 4.1, 2.31], [10.51, 8.19, 9.04], [4.22, 2.01, 5.68], [1.44, 4.78, 6.73], [7.38, 8.32, 2.26], [8.58, 11.27, 6.83], [1.37, 2.49, 6.51], [9.52, 10.14, 1.18], [10.56, 4.96, 1.19], [8.32, 1.07, 11.0], [3.04, 5.29, 8.59]]}}, "density": {"method": "It's an input.", "g_per_cm3": 2.48}, "pressure": {"method": "The static pressure at that density, in r²SCAN+rVV10 by our DFT code.", "known_error": "It was within 1.5 GPa of VASP's in 19 films. It depends on the quench, and isn't a prediction of a deposited film's stress.", "gpa": -3.6}, "thermal_conductivity": {"method": "Calculated by the harmonic theory of Allen and Feldman, in r²SCAN+rVV10 without spin, by our plane-wave PAW DFT code. That relaxed the cell's atoms again at its volume, to 0.003 eV/Å, and found its force constants by perturbation theory, at 500 eV and the k-point (¼, ¼, ¼). They were interpolated to 4×4×4 wavevectors. The long-ranged forces of the Born charges are left out in this cell, where the filled and empty levels at that k-point, which may be a defect's, lie within 0.5 eV, and the levels there are smeared by 0.05 eV. A mode's diffusivity sums its couplings to the others by the heat flux, and we gave that sum's delta function a Gaussian's standard deviation of 1.4 meV, which is four spacings of the lower half of the modes. The modes have Bose–Einstein statistics, and the structure is frozen at every temperature. Anharmonicity, the long free paths of sound waves, any electrons' heat and a film's interfaces are left out.", "known_error": "It failed its check, and can read far too low. For 17 films of silicon nitride, silicon and carbon at room temperature, it gave a median 0.7 of the measured value, and 0.4 to 1.0 for eight in ten. It told them apart no better than one constant does. Hydrogenated silicon came out at a third of the measured value, and a bulk diamond-like carbon at under a tenth. Three carbon films read 0.8 to 1.5 at room temperature, and 0.4 to 0.9 at 100 K.", "cautions": ["Some of these results are doubtful; see the notes after them."], "at_300_k_w_per_m_k": 0.903, "along_x_y_and_z_at_300_k_w_per_m_k": [0.907, 0.846, 0.957], "by_temperature_w_per_m_k": {"100 K": 0.428, "150 K": 0.628, "200 K": 0.759, "250 K": 0.845, "300 K": 0.903, "400 K": 0.974, "500 K": 1.01, "600 K": 1.04}, "notes_on_the_results": {"cautions": ["In this cell, halving or doubling the Gaussian changes the value at 100 K by 14%."]}}, "run_times": ["r²SCAN+rVV10 relaxation, perturbation theory and Allen–Feldman sums in our DFT code (98 atoms): 569 s on 16 vCPUs (AMD EPYC)."]}